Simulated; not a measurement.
{"formula": "C12H12N2O7", "space_group": "P2_12_12", "property": "electric field gradients and quadrupole couplings", "method": {"name": "r²SCAN+rVV10", "program": "dft", "known_error": "In our tests on 74 crystals, 83 quadrupole couplings of various elements lay typically 10% from the measured ones, and within 25% four times in five, though small ones can be far off."}, "notes": ["The gradients are for atoms at rest. Vzz is the tensor's principal value of largest size. A coupling is the size of eQVzz/h, for the isotope's tabulated quadrupole moment Q (Stone, IAEA, INDC(NDS)-0833, 2021). A site's number counts its element's sites in the structure's order.", "Our tests had no ²H, and no ¹⁴N in a molecule. Where water or a CH₃, NH₃ or NH₄ group turns, a measured coupling is an average, and can be far smaller.", "The remaining notes are on the crystal's structure and ground state.", "In a crystal of molecules, the gap in r²SCAN+rVV10 was typically 35 to 45% narrower than by G₀W₀ in our tests."], "caution": "Some of these results are doubtful; see the notes after them.", "structure": {"cell": {"a": 7.37, "b": 23.001, "c": 3.553}, "sites": [["C", "4c", 0.0188, 0.3841, 0.0934], ["C", "4c", 0.0015, 0.676, 0.1971], ["C", "4c", 0.1225, 0.5778, 0.1435], ["C", "4c", 0.1931, 0.1524, 0.6097], ["C", "4c", 0.191, 0.4047, -0.0705], ["C", "4c", 0.1724, 0.6923, 0.3517], ["H", "4c", 0.0613, 0.1624, 0.4928], ["H", "4c", 0.0937, 0.9826, 0.3767], ["H", "4c", 0.1148, 0.5322, 0.0671], ["H", "4c", 0.119, 0.0651, 0.6718], ["H", "4c", 0.1967, 0.7366, 0.4394], ["H", "4c", 0.2576, 0.3253, -0.0013], ["O", "2a", 0, 0, 0.5404], ["O", "4c", 0.1276, 0.2879, 0.1505], ["O", "4c", 0.1826, 0.8648, 0.1052], ["O", "4c", 0.2146, 0.4553, 0.8286], ["N", "4c", 0.219, 0.096, 0.7141]], "relaxed_in": "r²SCAN+rVV10", "starting_structure": "a measured one from the Crystallography Open Database"}, "values": {"sites": {"C1": {"Vzz_1e21_V_per_m2": 1.04, "asymmetry": 0.78}, "C2": {"Vzz_1e21_V_per_m2": 3.8, "asymmetry": 0.55}, "C3": {"Vzz_1e21_V_per_m2": -3.6, "asymmetry": 0.94}, "C4": {"Vzz_1e21_V_per_m2": -3.54, "asymmetry": 0.59}, "C5": {"Vzz_1e21_V_per_m2": 3.47, "asymmetry": 0.67}, "C6": {"Vzz_1e21_V_per_m2": 2.4, "asymmetry": 0.3}, "H1": {"Vzz_1e21_V_per_m2": 2.78, "asymmetry": 0.07, "isotope": "2H", "quadrupole_coupling_size_MHz": 0.192, "highest_NQR_line_MHz": 0.148}, "H2": {"Vzz_1e21_V_per_m2": 3.14, "asymmetry": 0.07, "isotope": "2H", "quadrupole_coupling_size_MHz": 0.217, "highest_NQR_line_MHz": 0.167}, "H3": {"Vzz_1e21_V_per_m2": 2.61, "asymmetry": 0.07, "isotope": "2H", "quadrupole_coupling_size_MHz": 0.18, "highest_NQR_line_MHz": 0.138}, "H4": {"Vzz_1e21_V_per_m2": 2.53, "asymmetry": 0.18, "isotope": "2H", "quadrupole_coupling_size_MHz": 0.175, "highest_NQR_line_MHz": 0.139}, "H5": {"Vzz_1e21_V_per_m2": 2.85, "asymmetry": 0.05, "isotope": "2H", "quadrupole_coupling_size_MHz": 0.197, "highest_NQR_line_MHz": 0.15}, "H6": {"Vzz_1e21_V_per_m2": 0.98, "asymmetry": 0.53, "isotope": "2H", "quadrupole_coupling_size_MHz": 0.067, "highest_NQR_line_MHz": 0.059}, "O1": {"Vzz_1e21_V_per_m2": 10.7, "asymmetry": 0.94, "isotope": "17O", "quadrupole_coupling_size_MHz": 6.65, "highest_NQR_line_MHz": 1.78}, "O2": {"Vzz_1e21_V_per_m2": -11.2, "asymmetry": 0.88, "isotope": "17O", "quadrupole_coupling_size_MHz": 6.94, "highest_NQR_line_MHz": 1.87}, "O3": {"Vzz_1e21_V_per_m2": 11.0, "asymmetry": 0.06, "isotope": "17O", "quadrupole_coupling_size_MHz": 6.79, "highest_NQR_line_MHz": 2.03}, "O4": {"Vzz_1e21_V_per_m2": -12.8, "asymmetry": 0.42, "isotope": "17O", "quadrupole_coupling_size_MHz": 7.94, "highest_NQR_line_MHz": 2.31}, "N": {"Vzz_1e21_V_per_m2": -2.91, "asymmetry": 0.97, "isotope": "14N", "quadrupole_coupling_size_MHz": 1.44, "highest_NQR_line_MHz": 1.43}}}, "ground_state": {"method": "r²SCAN+rVV10", "program": "dft", "energy_above_hull_meV_per_atom": 173, "magnetic_order": "none"}, "notes_on_the_results": {"notes": ["By Löwdin's projections, N's p orbital along the axis of Vzz holds 1.45 electrons, and the two across it 1.26 each on average. These counts move charge from anions to cations, so they compare only between sites with like neighbours, and to about 0.03 electron. In our tests an imbalance of under 0.2 electron followed the gradient poorly.", "Where the asymmetry is near 1, Vzz's sign and axis say little.", "The remaining notes are on the crystal's structure and ground state.", "The crystal's relaxation moved far from the starting structure."]}, "run_times": {"this_property": ["r²SCAN+rVV10 single point with electric field gradients (66 atoms, 64 k-points): 17 s on 16 vCPUs (AMD EPYC).", "r²SCAN+rVV10 single point (66 atoms, 64 k-points): 85 s on 16 vCPUs (Intel Xeon).", "Together these used 27 vCPU-minutes."]}}